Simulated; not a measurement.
{"formula": "Ta6Mo", "space_group": "R-3m", "property": "orbital make-up of the electronic states", "method": {"name": "r²SCAN, with Löwdin's projections of the states", "program": "our DFT code", "known_error": "In our tests on 61 crystals, our DFT code and VASP agreed within 0.05 eV on a centre and 1 point on a share nine times in ten, but another choice of orbitals often changes a share by 10 to 60% of itself, and typically moves a centre by 0.1 eV, or by 0.3 for an early metal's d and 0.7 for a metal's p."}, "notes": ["Our DFT code projects the states on free atoms' orbitals, made orthogonal by Löwdin's method, and our own script averages over energy, so counts and shares are approximate.", "A shell's centre is the mean energy of the middle 80% of its filled states, over all its element's atoms, and its marks are the means around their 10% and 90% points. Its count includes its share of the bonds, so a formally empty shell has one too.", "Energies are from the Fermi level, and states are counted down to −17 eV. A shell may have gaps between its marks, so its centre is a mean and needn't be a level. Weight in a distant band can pull a mark far out, and the centre too.", "Densities of states are of both spins, and are converged to about 5%, except beside narrow peaks and in dips. Those at the Fermi level are averaged over about 0.1 eV, so beside a steep edge they take in its tail.", "The rest of the states lies in shells that aren't named, such as most elements' outer s, or in no orbital, as between the atoms. Most metals' empty p shells aren't projected on, so their neighbours' counts and shares take in part of that weight.", "These states are calculated without spin–orbit coupling, which would split Ta 5d."], "structure": {"cell": {"a": 4.656, "c": 19.739}, "sites": [["Ta", "6c", 0, 0, 0.1408], ["Ta", "6c", 0, 0, 0.2874], ["Ta", "6c", 0, 0, 0.4306], ["Mo", "3a", 0, 0, 0]], "relaxed_in": "r²SCAN", "starting_structure": "a calculated one from the Alexandria database"}, "values": {"filled_shells": {"Ta 5d": {"electrons_per_atom": 4.0, "centre_eV": -1.8, "lower_mark_eV": -3.8, "upper_mark_eV": -0.4}, "Mo 4d": {"electrons_per_atom": 5.3, "centre_eV": -1.89, "lower_mark_eV": -3.8, "upper_mark_eV": -0.5}}, "states_at_the_fermi_level_per_eV_per_atom": 1.1, "mean_states_per_eV_per_atom_in_ranges_from_the_fermi_level": {"−1.5 to 0 eV": 1.37, "−0.3 to 0 eV": 1.23, "0 to 0.3 eV": 0.97, "0 to 1.5 eV": 0.53}, "shares_at_the_fermi_level_percent": {"Ta 5d": 75, "Mo 4d": 10, "the rest": 15}, "states_at_the_fermi_level_per_eV_per_atom_of_its_element": {"Ta 5d": 0.96, "Mo 4d": 0.75}}, "ground_state": {"method": "r²SCAN", "program": "our DFT code", "energy_above_hull_meV_per_atom": 29, "magnetic_order": "none"}, "notes_on_the_results": {"notes": ["Within 1.5 eV of the Fermi level the density of states, per eV and atom and averaged over about 0.1 eV, is highest (1.70) at −0.50 eV. It stays above half of that from −1.93 to +0.28 eV, which reaches beyond those 1.5 eV. Within 1.5 eV of the Fermi level it is lowest (0.30) at +1.45 eV.", "The remaining notes are on the crystal's structure and ground state.", "Another structure of this formula, one from Alexandria in space group C2/m, lies 20 meV per atom below the crystal."]}, "run_times": {"this_property": ["Our DFT code, r²SCAN single point with density of states (7 atoms, 9×9×9 k-mesh, 17×17×17 k-mesh for the density of states): 15 s on 16 vCPUs (AMD EPYC)."]}}